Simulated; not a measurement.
{"formula": "AgSb2F12", "space_group": "P-1", "property": "surface energy and band edges", "of": {"face": "(1 0 0)", "termination": "F, with 2 F at 1.53 Å beneath it as cut"}, "method": {"name": "r²SCAN+rVV10 on a slab", "program": "dft", "known_error": "Magnets with a gap are untested, and on ten faces of other crystals ionisation energies were on average 0.8 eV too low in r²SCAN and 0.4 eV off in HSE06, and up to 1.7 and 1.1 too low."}, "notes": ["The slab was started in the crystal's magnetic order, and no other was tried at the face.", "Layers, chains or molecules can stay where the learned potential left them, with forces under the limit, so the outer atoms' moves are unsure.", "The moments are sizes, for each element's outermost atoms, however deep those lie. Each is within a sphere whose radius is about 0.4 of its atom's shortest bond, so a change in that bond at the face changes the value by that alone.", "The cut isn't flat, but goes round some atoms.", "The cut breaks 4.5 Ag–F (2.43 Å) bonds per nm², for the two new faces together.", "The slab's atoms weren't shaken in DFT, so any distortion that orders the orbitals at the face may have been missed. In our tests with a U on six faces whose ions have a choice of orbitals, shaking lowered two surface energies, by 12 and 23%.", "The slab is bare and stoichiometric. A learned potential (PET-OMat) chose its cut and starting positions, from which r²SCAN+rVV10 relaxed it, with its middle held. A reconstruction may have been missed.", "The values leave out spin–orbit coupling.", "The remaining notes are on the crystal's structure and ground state.", "Without a U, the gap in r²SCAN+rVV10 of a compound with moments on an open d shell can be several times too narrow.", "r²SCAN+rVV10 can choose the wrong magnetic order, or give one to a crystal that really has none."], "caution": "The crystal's structure or ground state is in some doubt; see the notes after the results.", "structure": {"cell": {"a": 5.01, "b": 5.343, "c": 8.515, "alpha": 76.81, "beta": 89.74, "gamma": 68.05}, "sites": [["Ag", "1a", 0, 0, 0], ["Sb", "2i", 0.2392, 0.5262, 0.7273], ["F", "2i", 0.1507, 0.2515, 0.2742], ["F", "2i", 0.1736, 0.2762, 0.6274], ["F", "2i", 0.1991, 0.2896, 0.9352], ["F", "2i", 0.3068, 0.7428, 0.8704], ["F", "2i", 0.3091, 0.7527, 0.546], ["F", "2i", 0.3623, 0.6954, 0.2214]], "relaxed_in": "r²SCAN+rVV10", "starting_structure": "a measured one from the Crystallography Open Database", "slab": {"atoms": 150, "thickness_A": 23.1, "surface_cell": {"a": 8.52, "b": 10.69, "gamma": 103.2}}}, "values": {"surface_energy_J_per_m2": 0.22, "ionisation_energy_eV": 10.11, "electron_affinity_eV": 8.97, "gap_at_face_eV": 1.14, "tensile_surface_stress_averaged_over_directions_N_per_m": 0.2, "outer_atoms_move_out_from_slab_middle_A": {"F": 0.04}, "moment_within_spheres_of_topmost_atoms_μB": {"Ag": 0.6}, "their_moment_within_spheres_in_the_crystal_μB": {"Ag": 0.62}}, "ground_state": {"method": "r²SCAN+rVV10", "program": "dft", "energy_above_hull_meV_per_atom": 0, "magnetic_order": "antiferromagnetic", "kind_of_order_is_decided_in_this_method": false}, "notes_on_the_results": {"notes": ["A calculation of the band edges in HSE06 failed.", "The remaining notes are on the crystal's structure and ground state.", "Its volume ends 7% smaller than in the measured structure from which it began. The calculation leaves out thermal and zero-point expansion.", "The magnetic order is undecided, since the lowest states are too close to rank with confidence.", "The gap depends on the order: in r²SCAN+rVV10 and on the same k-points, another state, with a net moment of 1.0 μB per formula unit, has a gap that is 0.10 eV narrower."]}, "run_times": {"this_property": ["The learned potential PET-OMat, first guess at the structure, which DFT may not use (30 atoms): 9 s on 4 vCPUs (Intel Xeon).", "The learned potential PET-OMat, screening and relaxations of candidate slabs, 4 runs: from 3.0 min (at most 96 atoms, 1 face) to 15 min (at most 96 atoms, 10 faces) on 16 vCPUs, summing to 31 min.", "r²SCAN+rVV10 relaxation in a fixed cell, 6 runs (spin-polarised, cell with vacuum): from 44 s (60 atoms, 6 k-points, 7 steps) to 4.5 min (150 atoms, 4 k-points, 7 steps) on 16 vCPUs (AMD EPYC), summing to 13 min.", "r²SCAN+rVV10 single point, 12 runs (spin-polarised): from 13 s (30 atoms, 28 k-points) to 3.5 min (150 atoms, 4 k-points, cell with vacuum) on 16 vCPUs, summing to 14 min.", "r²SCAN+rVV10 single point with band energies, 4 runs (spin-polarised): from 15 s (30 atoms, 24 k-points, bands at 1 k-point) to 6.0 min (150 atoms, 6 k-points, bands at 17 k-points, cell with vacuum) on 16 vCPUs (AMD EPYC), summing to 14 min.", "HSE06 single point with band energies (30 atoms, 24 k-points, bands at 6 k-points, spin-polarised): 3.0 min on 16 vCPUs (Intel Xeon).", "HSE06 single point (60 atoms, 6 k-points, spin-polarised, cell with vacuum): 50 min on 16 vCPUs (AMD EPYC).", "HSE06 single point (90 atoms, 4 k-points, spin-polarised, cell with vacuum): 4.1 h on 32 vCPUs (Intel Xeon).", "HSE06 single point, unfinished (90 atoms, 4 k-points, spin-polarised, cell with vacuum): 5.0 h on 32 vCPUs (AMD EPYC).", "Together these used 325 vCPU-hours.", "These runs were for 3 cuts of its faces together."]}}